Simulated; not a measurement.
{"formula": "Sr2La2CoW2O12", "space_group": "R-3m", "property": "lattice thermal conductivity", "of": {"temperature_K": 300}, "method": {"name": "harmonic phonons by finite displacements in r²SCAN+U", "program": "Our DFT code for the forces and phonopy 4.13 for the interpolation, with our own scripts for the force constants and sums", "known_error": "In our tests of r²SCAN, 11 of 136 crystals with a measured structure had an imaginary mode, and in 7 crystals whose lowest mode was at 20i to 73i cm⁻¹, VASP's lay within 9 cm⁻¹ of it."}, "notes": ["The values leave out spin–orbit coupling.", "The remaining notes are on the crystal's structure and ground state.", "In our tests on oxides, the gap in r²SCAN with a U missed measured ones by 0.5 eV on average, and was about as often too wide as too narrow.", "r²SCAN+U can choose the wrong magnetic order, or give one to a crystal that really has none."], "caution": "Some of these results are doubtful; see the notes after them.", "values": {"conductivity_W_per_m_K": null}, "structure": {"cell": {"a": 5.587, "c": 26.792}, "sites": [["Sr", "6c", 0, 0, 0.1356], ["La", "6c", 0, 0, 0.2923], ["Co", "3a", 0, 0, 0], ["W", "6c", 0, 0, 0.4222], ["O", "18h", 0.1558, 0.8442, 0.6261], ["O", "18h", 0.165, 0.835, 0.212]], "relaxed_in": "r²SCAN+U (U = 2.3 eV on Co and 3 eV on W)", "starting_structure": "a calculated one from the Open Quantum Materials Database"}, "ground_state": {"method": "r²SCAN+U", "program": "our DFT code", "energy_above_hull_meV_per_atom": 37, "magnetic_order": "ferromagnetic", "kind_of_order_is_decided_in_this_method": false}, "notes_on_the_results": {"notes": ["No conductivity was calculated, since the Boltzmann equation needs every phonon to be real.", "There are imaginary modes at 4 of the 4 wavevectors that were calculated. The lowest calculated mode is 190i cm⁻¹ at Γ. It has 100% of its kinetic energy on O, and moves the atoms mostly perpendicular to c. O moves furthest. So the crystal would distort at 0 K, unless zero-point motion prevents it. Heat can make such a structure stable, which harmonic phonons can't show.", "The remaining notes are on the crystal's structure and ground state.", "The magnetic order is undecided, since the lowest states are too close to rank with confidence."]}, "run_times": {"this_property": ["Our DFT code, r²SCAN+U single point (19 atoms, 128 k-points, spin-polarised): 41 s on 4 vCPUs (AMD EPYC).", "Our DFT code, r²SCAN+U single point, 60 runs (spin-polarised): from 39 s (19 atoms, 128 k-points) to 3.2 min (38 atoms, 64 k-points) on 16 vCPUs (AMD EPYC), summing to 2.0 h.", "Our DFT code, PBEsol+U single point, 5 runs (19 atoms, spin-polarised): from 5 s (25 k-points, light settings) to 19 s (196 k-points) on 4 vCPUs (AMD EPYC), summing to 46 s.", "Our DFT code, PBEsol+U search for the lowest filling of the orbitals, 2 runs (19 atoms, 16 k-points, spin-polarised, light settings): 5 to 24 s each on 4 vCPUs (AMD EPYC).", "Our DFT code, PBEsol+U relaxation (19 atoms, 32 k-points, spin-polarised, 7 steps): 21 s on 4 vCPUs (AMD EPYC).", "Our DFT code, PBEsol+U single point with band energies, 2 runs (19 atoms, 196 k-points, spin-polarised): 14 s (bands at 13 k-points) and 15 s (bands at 37 k-points) on 16 vCPUs (AMD EPYC).", "Our DFT code, PBEsol+U DFPT permittivity and Born charges with their ground state (19 atoms, 64 k-points, 128-point k-mesh for the field's response in a reduced basis, spin-polarised): 2.7 min on 16 vCPUs (AMD EPYC).", "phonopy, phonon spectrum and thermal properties from given force constants (19 atoms): 15 s on 4 vCPUs (Intel Xeon).", "phonopy, phonon density of states from given force constants (19 atoms): 6 s on 4 vCPUs (Intel Xeon).", "Together these used 33 vCPU-hours."]}}